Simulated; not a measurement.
{"formula": "Ba2VN3", "space_group": "Cmce", "property": "vacancy", "of": {"defect": "V vacancy", "charge": 0}, "method": {"name": "r²SCAN supercell, relaxed in a fixed cell", "program": "dft", "known_error": "In 25 pure metals the vacancy's energy was 0.3 eV from the measured one on average and up to 1.1 eV off, and five vacancies other than O's in compounds with a gap were 0.2 to 1.1 eV too low; no alloy or metallic compound was checked, and of magnetic compounds only two oxides, whose O vacancies were 0.3 and 0.9 eV too high."}, "notes": ["It is in a supercell of 72 atoms that repeats every 10.6 Å.", "In the compound the chemical potential of V is at most its element's, and wherever it is lower, the vacancy costs less by as much.", "Only the neutral defect was calculated, though in a crystal with a gap a charged one may cost less.", "The remaining notes are on the crystal's structure and ground state.", "The gap in r²SCAN is typically 20 to 30% too narrow, by our tests."], "caution": "The crystal's structure or ground state is in some doubt; see the notes after the results.", "values": {"formation_energy_with_its_atom_put_in_its_element_eV": 7.29, "the_same_with_no_atom_moved_eV": 13.1, "element_as": "bcc V (space group Im-3m)", "change_of_net_moment_muB": 1.0}, "structure": {"cell": {"a": 5.885, "b": 11.576, "c": 12.998}, "sites": [["Ba", "8f", 0, 0.0558, 0.1456], ["Ba", "8f", 0, 0.1411, 0.5775], ["V", "8f", 0, 0.245, 0.3321], ["N", "8e", 0.25, 0.277, 0.25], ["N", "8f", 0, 0.0961, 0.3658], ["N", "8f", 0, 0.1665, 0.9426]], "relaxed_in": "r²SCAN", "starting_structure": "a calculated one from the Materials Project"}, "ground_state": {"method": "r²SCAN", "program": "dft", "energy_above_hull_meV_per_atom": 0, "magnetic_order": "none"}, "notes_on_the_results": {"notes": ["Relaxing moves the nearest atoms: 4 N by between 0.90 Å inwards and 0.31 Å outwards. That counts only the distance from the site, and the whole move is up to 1.49 Å. The distances that shorten by 0.4 Å or more, to under 3.6 Å, are 1 N–N from 2.92 to 1.17 Å and 2 Ba–N from 4.30 to 3.31 Å. One further Ba atom moves by 0.8 Å.", "The crystal's gap in r²SCAN is 1.78 eV, and the vacancy leaves 1.0 electrons in it, about 0.7 eV above the valence band, and 1.0 empty states in it, about 1.4 eV above the valence band. Further empty levels lie down to about 0.2 eV under the conduction band.", "A learned potential (PET-OMat) gave DFT its first guess. It also pushed the atoms around this vacancy to look for other minima, and the lowest that it reached in that way led DFT to a higher form. Nine further starting structures for DFT had a new bond or two between the vacancy's anions, or one anion moved into the empty site. One of the first kind gave the lowest form. Also relaxed: the same site from a pushed guess, 0.31 eV higher (its largest move is N's 2.06 Å, its shortest new contact is N–N at 1.35 Å and its highest filled level lies about 1.4 eV above the valence band); the same site from a starting structure with an anion in the empty site, 0.61 eV higher (its largest move is N's 1.79 Å, its shortest new contact is N–N at 1.34 Å and its highest filled level lies about 1.4 eV above the valence band); the same site from a starting structure with an anion in the empty site, 0.73 eV higher (its largest move is N's 2.09 Å, its shortest new contact is N–N at 1.31 Å and its highest filled level lies about 0.6 eV above the valence band); the same site from a starting structure with bonded anions, 1.08 eV higher; the same site from a starting structure with bonded anions, 1.12 eV higher; the same site from a starting structure with bonded anions, 2.32 eV higher; the same site from a starting structure with bonded anions, 3.80 eV higher; the same site from the undistorted crystal, 4.70 eV higher.", "The remaining notes are on the crystal's structure and ground state.", "Learned potentials relaxed some other structures of this formula and put them higher, and DFT didn't calculate them, so one may still be lower."]}, "run_times": {"this_property": ["The learned potential PET-OMat, relaxations of a supercell with a vacancy (71 atoms, 1 defect position): 2.3 min on 16 vCPUs (AMD EPYC).", "r²SCAN relaxation in a fixed cell, 24 runs (8 k-points): from 31 s (72 atoms, 6 steps) to 2.8 min (71 atoms, spin-polarised, 11 steps) on 16 vCPUs (AMD EPYC), summing to 33 min.", "r²SCAN single point, 25 runs (71 atoms, spin-polarised): from 34 s to 91 s (both of those: 8 k-points) on 16 vCPUs, summing to 21 min.", "r²SCAN single point, 2 runs (24 atoms): 14 s (24 k-points) and 16 s (48 k-points) on 4 vCPUs (Intel Xeon 6975P-C).", "Together these used 15 vCPU-hours.", "Its runs, timed or not, include those on the perfect crystal, but not any shared ones behind its element's energy."]}}